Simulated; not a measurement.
{"film": "amorphous In–Ga oxide (In:Ga = 1:5)", "defect": "one added H", "method": "Plane-wave PAW DFT in VASP 6.6.1, with the potentials In_d, Ga_d_GW, Zn, O and H, at 450 eV, in a periodic amorphous cell of about 72 metal atoms, made self-consistent at the one k-point (¼, ¼, ¼). Each run begins with a rough one in PBEsol, which in a charged cell gives a BRMIX warning, as it starts from neutral atoms. Every run is a single point at a structure that r²SCAN relaxed in our DFT code, in a cell that a learned potential had quenched. A defect's structure is a minimum from a search about one site. It needn't be the lowest there, nor its charge the stable one. The cell has one defect for about 100 O, and a uniform background cancels any charge. Its O are matched to the perfect film's by the least movement, which also names any vacant site, and a distance from the defect is from the nearest of that site and its H. r²SCAN and LAK are meta-GGAs, and HSE06 is a screened hybrid. A hyperfine coupling, as ESR or ENDOR sees it, is between the cell's one unpaired electron and a nucleus, with the atoms at rest, scalar relativity and no spin–orbit coupling. It has an isotropic (Fermi contact) part and a dipolar one, and its principal values include both. The core's polarisation is included for O, and left out for the metals. The nuclear g-factors are 5.586 for ¹H, −0.758 for ¹⁷O, 1.231 for ¹¹⁵In, 1.344 for ⁶⁹Ga and 0.350 for ⁶⁷Zn, from PySCF's table. An atom's spin is that within its own sphere, so the atoms' spins add up to less than one, and H's small sphere holds only about 37% of a neutral H atom's. The spread is the share of the atoms over which the spin lies, by the participation ratio of their spins' sizes. The pattern's standard deviation is that in field of all the ESR lines together, resolved splittings included, from the couplings of all the cell's In, Ga and H, taken as those isotopes, over all directions, at a g of 2 and in a much greater field. It isn't one line's width, and where one nucleus gives most of it, ESR may see separate lines. In, Ga and Zn count as bonded to O within 2.65, 2.35 and 2.5 Å, and to H within 2.45, 2.2 and 2.25, and H to O within 1.3.", "film's_making": "The film is modelled by 8 cubic, periodic and stoichiometric cells of 180 atoms, with no surface and no hydrogen of their own. A learned potential cooled each from a melt, at 10 K/ps from 1,900 to 700 K, at no pressure. r²SCAN relaxed the cells to zero pressure, though a cube keeps a shear stress of about 1 GPa, and aged them: it put a vacancy (neutral, and +2) or a proton at each O, or a hydride beside each metal atom, relaxed, undid that and relaxed again, and kept any form that was over 0.04 eV lower with no O–O or metal–metal bond. A wider search can still find lower ones. A sputtered or ALD film isn't made so, and its structure may differ.", "known_errors": "Such a form is almost never the stable one, and many sites have none. Of about 2,100, 99% lay over the mean of the two neighbouring charges in HSE06, and a neutral H atom by 1.7 to 3.2 eV. In eight small radicals in r²SCAN, each element's largest principal values were on average within 3% of those of PySCF with all electrons. In another, whose spin lies in a p orbital of O, r²SCAN's isotropic part there was 50% too large, and HSE06's 4%. At a Zn with spin in its d shell, the core's term that is left out can exceed the isotropic coupling. In six defects' cells in r²SCAN, four k-points moved the largest isotropic coupling by at most 3%, though in three the gap closed, so a larger cell, which wasn't tried, might not hold the electron so. LAK's and HSE06's values are at r²SCAN's structure, and would differ at their own. No second code has repeated a film.", "lab_check": "Against the largest principal values at ten nuclei, of interstitial Zn in ZnSe, H in CaF₂, muonium in MgO and the radicals ZnH, GaO and InO, HSE06's median miss was 5%, with eight within 30%, which passes our bars of 15% and three quarters. r²SCAN's was 5%, and LAK's 6%. But the only Ga and In among them, in GaO and InO, were 46 and 68% too small in HSE06, 30 and 44% in r²SCAN, and 10 and 12% in LAK. We found no measured coupling of a vacancy, or in a film.", "series": "Hyperfine couplings: added H atoms in amorphous In–Ga oxide (In:Ga = 1:5)", "cell": {"name": "cell 1, site 151", "atoms_with_no_defect": "In12 Ga60 O108", "side_Å": 12.97, "film's_density_g/cm³": 5.5}, "charge": "0", "hydrogen_is": "unbonded H", "atoms_within_4_Å_of_the_defect_or_described_below,_by_their_numbers_in_this_cell,_xyz_in_Å": "H 180: 0.00 0.00 0.00; O 157: 1.90 -0.92 0.19; Ga 71: -1.60 -0.62 -1.41; O 169: -0.11 -1.77 -1.89; O 85: -1.92 -2.05 -0.07; O 98: -2.77 0.52 -0.31; Ga 57: 1.61 -2.04 -1.24; O 151: -0.83 0.68 -2.68; Ga 46: -2.06 2.19 0.21; O 127: -1.25 2.04 1.86; Ga 53: -1.54 -2.00 1.73; Ga 64: 2.98 0.56 0.50; O 126: 0.19 -2.06 2.34; O 177: -0.88 2.89 -1.05; O 125: 2.22 1.44 1.90; Ga 50: 0.59 2.29 2.28; O 122: 2.58 1.88 -0.81; O 163: 0.22 0.63 3.27; Ga 59: 1.87 -2.31 1.57; Ga 55: 0.14 2.29 -2.54; O 175: -2.46 -0.67 2.66; O 95: 1.66 -3.42 -0.01; Ga 27: -1.58 0.82 3.39; Ga 24: -4.62 0.10 -0.18", "electrons": "one fewer than O²⁻, OH⁻, H⁻ and H₂ need, as with a neutral H atom or a hole on O", "energy_over_the_mean_of_the_two_neighbouring_charges'_forms_(at_−1,_the_one_that_was_searched_as_H⁻_on_metal)_in_HSE06_in_dft,_which_is_positive_if_this_form_is_never_the_stable_one_eV": 1.96, "spin's_spread": {"r²SCAN": 0.016, "LAK": 0.016, "HSE06": 0.014}, "atom_with_the_most_spin_in_its_sphere": {"r²SCAN": "H 180", "LAK": "H 180", "HSE06": "H 180"}, "nuclei,_which_are_any_H_and_the_atoms_with_the_most_spin_or_contact_density": [{"nucleus": "¹H of atom 180", "neighbours_(and_how_many_O_each_metal_has)": "no metal; nearest O at 2.12 and 2.59 Å", "spin_in_s,_p_and_d": {"r²SCAN": "0.325 0.001 0.000", "LAK": "0.327 0.001 0.000", "HSE06": "0.335 0.001 0.000"}, "isotropic_coupling_MHz": {"r²SCAN": 1239, "LAK": 1237, "HSE06": 1264}, "principal_values_MHz": {"r²SCAN": [1234, 1238, 1244], "LAK": [1232, 1236, 1243], "HSE06": [1259, 1264, 1269]}}, {"nucleus": "¹⁷O of atom 157", "neighbours_(and_how_many_O_each_metal_has)": "Ga at 1.84 Å (4 O), Ga at 1.85 Å (4 O), Ga at 1.96 Å (5 O); H at 2.12 Å", "from_the_defect_Å": 2.12, "in_the_perfect_film": "Ga at 1.83 Å (4 O), Ga at 1.83 Å (4 O), Ga at 1.93 Å (5 O)", "moved_from_there_Å": 0.05, "spin_in_s,_p_and_d": {"r²SCAN": "0.006 0.078 0.000", "LAK": "0.007 0.091 0.000", "HSE06": "0.006 0.065 0.000"}, "isotropic_coupling_MHz": {"r²SCAN": -53.7, "LAK": -61.6, "HSE06": -48.2}, "principal_values_MHz": {"r²SCAN": [-37.7, -37.8, -85.6], "LAK": [-44.0, -44.3, -96.7], "HSE06": [-34.7, -34.7, -75.2]}}, {"nucleus": "¹⁷O of atom 169", "neighbours_(and_how_many_O_each_metal_has)": "Ga at 1.86 Å (4 O), Ga at 1.93 Å (5 O), In at 2.04 Å (5 O)", "from_the_defect_Å": 2.59, "in_the_perfect_film": "Ga at 1.86 Å (4 O), Ga at 1.92 Å (5 O), In at 2.05 Å (5 O)", "moved_from_there_Å": 0.07, "spin_in_s,_p_and_d": {"r²SCAN": "0.001 0.032 0.000", "LAK": "0.001 0.031 0.000", "HSE06": "0.001 0.029 0.000"}, "isotropic_coupling_MHz": {"r²SCAN": -7.5, "LAK": -9.7, "HSE06": -7.5}, "principal_values_MHz": {"r²SCAN": [-0.7, -1.0, -20.9], "LAK": [-3.2, -3.6, -22.3], "HSE06": [-1.2, -1.4, -19.9]}}, {"nucleus": "⁶⁹Ga of atom 71", "neighbours": "O at 1.93, 1.94, 1.97, 1.97 and 1.98 Å; nearest metal Ga at 2.84 Å", "from_the_defect_Å": 2.22, "in_the_perfect_film": "O at 1.91, 1.92, 1.97, 1.97 and 1.98 Å; nearest metal Ga at 2.79 Å", "moved_from_there_Å": 0.07, "spin_in_s,_p_and_d": {"r²SCAN": "-0.006 0.002 0.012", "LAK": "-0.006 0.001 0.011", "HSE06": "-0.005 0.003 0.012"}, "isotropic_coupling_MHz": {"r²SCAN": -116, "LAK": -117, "HSE06": -102}, "principal_values_MHz": {"r²SCAN": [-100, -123, -125], "LAK": [-100, -125, -126], "HSE06": [-85, -110, -112]}}, {"nucleus": "⁶⁹Ga of atom 24", "neighbours": "O at 1.90, 1.92, 1.97, 1.99 and 2.03 Å; nearest metal Ga at 2.85 Å", "from_the_defect_Å": 4.62, "in_the_perfect_film": "O at 1.91, 1.91, 1.95, 2.00 and 2.03 Å; nearest metal Ga at 2.85 Å", "moved_from_there_Å": 0.03, "spin_in_s,_p_and_d": {"r²SCAN": "0.001 0.002 0.001", "LAK": "0.001 0.002 0.000", "HSE06": "0.001 0.001 0.000"}, "isotropic_coupling_MHz": {"r²SCAN": 9.2, "LAK": 9.6, "HSE06": 8.8}, "principal_values_MHz": {"r²SCAN": [7.8, 7.9, 12.0], "LAK": [8.1, 8.2, 12.4], "HSE06": [7.5, 7.6, 11.4]}}, {"nucleus": "⁶⁹Ga of atom 57", "neighbours": "O at 1.81, 1.84, 1.85 and 1.86 Å; nearest metal Ga at 2.84 Å", "from_the_defect_Å": 2.88, "in_the_perfect_film": "O at 1.81, 1.83, 1.85 and 1.86 Å; nearest metal Ga at 2.84 Å", "moved_from_there_Å": 0.07, "spin_in_s,_p_and_d": {"r²SCAN": "-0.001 -0.002 0.001", "LAK": "-0.001 -0.002 0.001", "HSE06": "-0.001 -0.001 0.000"}, "isotropic_coupling_MHz": {"r²SCAN": -17.5, "LAK": -22.7, "HSE06": -14.8}, "principal_values_MHz": {"r²SCAN": [-16.5, -17.9, -18.2], "LAK": [-21.4, -23.0, -23.8], "HSE06": [-13.9, -15.1, -15.3]}}, {"nucleus": "⁶⁹Ga of atom 64", "neighbours": "O at 1.80, 1.82, 1.85 and 1.90 Å; nearest metal Ga at 3.00 Å", "from_the_defect_Å": 3.07, "in_the_perfect_film": "O at 1.81, 1.83, 1.84 and 1.92 Å; nearest metal Ga at 2.93 Å", "moved_from_there_Å": 0.07, "spin_in_s,_p_and_d": {"r²SCAN": "-0.001 -0.001 0.000", "LAK": "-0.001 -0.001 0.000", "HSE06": "-0.001 -0.001 0.000"}, "isotropic_coupling_MHz": {"r²SCAN": -14.1, "LAK": -18.2, "HSE06": -11.3}, "principal_values_MHz": {"r²SCAN": [-13.3, -14.3, -14.7], "LAK": [-17.2, -18.5, -18.8], "HSE06": [-10.7, -11.4, -11.8]}}, {"nucleus": "⁶⁹Ga of atom 46", "neighbours": "O at 1.84, 1.85, 1.86 and 1.89 Å; nearest metal Ga at 3.28 Å", "from_the_defect_Å": 3.02, "in_the_perfect_film": "O at 1.84, 1.85, 1.85 and 1.89 Å; nearest metal In at 3.30 Å", "moved_from_there_Å": 0.03, "spin_in_s,_p_and_d": {"r²SCAN": "-0.001 -0.001 0.000", "LAK": "-0.001 -0.001 0.000", "HSE06": "-0.001 -0.001 0.000"}, "isotropic_coupling_MHz": {"r²SCAN": -12.0, "LAK": -12.1, "HSE06": -12.0}, "principal_values_MHz": {"r²SCAN": [-11.4, -12.2, -12.2], "LAK": [-11.5, -12.3, -12.4], "HSE06": [-11.3, -12.3, -12.4]}}], "ESR_pattern's_standard_deviation_mT": {"whole": {"r²SCAN": 22.7, "LAK": 22.6, "HSE06": 23.0}, "without_the_nucleus_that_adds_most": {"r²SCAN": 4.9, "LAK": 5.0, "HSE06": 4.3}}, "run_times": ["r²SCAN single point with spin, and hyperfine couplings, in VASP (181 atoms): 1,545 s on 16 vCPUs (Intel Xeon).", "LAK single point with spin, and hyperfine couplings, in VASP (181 atoms): 1,728 s on 16 vCPUs (Intel Xeon).", "HSE06 single point with spin, and hyperfine couplings, in VASP (181 atoms): 5,432 s on 32 vCPUs (Intel Xeon)."]}